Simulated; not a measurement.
{"formula": "MnAu3Zn4", "space_group": "I4/mmm", "property": "magnetic ground state among collinear orders", "method": {"name": "r²SCAN", "program": "dft", "known_error": "On metals of V to Ni other than oxides and halides in our tests, it told rightly whether a magnet has a net moment or is an antiferromagnet in 82 of 96, made strong magnets' net moments 14% too large on average, and gave moments to 13 of 22 that have no magnetic order. Its competing phases and elements may have used any of our builds. Put on one zero, their energies agreed within 0.13 meV per atom in nine of ten, but about one magnetic run in fifty ended in another state."}, "notes": ["The moments are spins alone, and a site's is that within a sphere whose radius is about 0.4 of its atom's shortest bond.", "The values with spin–orbit coupling rest on a further run, with no atom moved and the spins started along c. All the others leave it out.", "The polarisation is averaged over about 0.1 eV.", "Moments that are too large can reverse the polarisation's sign, as they do in iron.", "In our tests r²SCAN made most magnetic metals' net moments too large, a few by over half. A weak moment can be several times too large, and even a large one may not be real."], "caution": "Some of these results are doubtful; see the notes after them.", "structure": {"cell": {"a": 4.568, "c": 11.8}, "sites": [["Mn", "2a", 0, 0, 0], ["Au", "2b", 0, 0, 0.5], ["Au", "4e", 0, 0, 0.2374], ["Zn", "8g", 0, 0.5, 0.1241]], "relaxed_in": "r²SCAN", "starting_structure": "a calculated one from the Alexandria database"}, "values": {"magnetic_order": "ferromagnetic", "kind_of_order_is_decided_in_this_method": true, "net_moment_μB_per_formula_unit": 4.15, "magnetisation_T": 0.39, "site_moments_μB": {"Mn": 4.03}, "spin_polarisation_at_fermi_level_percent": 7, "with_spin_orbit": {"sizes_of_spin_moments_μB": {"Mn": 4.02}, "net_spin_moment_μB_per_formula_unit": 4.14}, "without_it_on_the_same_k_points": {"sizes_of_spin_moments_μB": {"Mn": 4.01}, "net_spin_moment_μB_per_formula_unit": 4.11}, "list_of_orders": [{"order": "parallel spins", "energy_meV_per_magnetic_atom": 0}, {"order": "spins opposed in none of the Mn–Mn pairs at 4.55 Å and half at 6.77 Å", "energy_meV_per_magnetic_atom": 50}, {"order": "spins opposed in none of the Mn–Mn pairs at 4.55 Å and all at 6.77 Å", "energy_meV_per_magnetic_atom": 67}, {"order": "spins opposed in all of the Mn–Mn pairs at 4.55 Å and half at 6.77 Å", "energy_meV_per_magnetic_atom": 74}]}, "ground_state": {"method": "r²SCAN", "program": "dft", "energy_above_hull_meV_per_atom": 28}, "notes_on_the_results": {"notes": ["By their coarse meshes of k-points, the list's energies can be several meV off.", "In a separate calculation of its elastic constants at 0 K, a strain lowered the structure's energy, so it came out mechanically unstable. These values are for it undistorted.", "This is the lowest state found from five collinear starts. The list's distances and energies, per Mn, are from rougher runs with fewer k-points, on the structure relaxed from parallel spins. With the two compared states relaxed and with the full k-points, the best other state (spins opposed in none of the pairs at 4.55 Å and all at 6.77 Å) lies 39 meV per Mn higher. The list leaves out further states, from +97 up.", "The best other state, which lay at +67 meV per Mn in the rougher runs, has relaxed into a structure that differs from the ground state's by a strain of up to 2.1%. A start with parallel spins that is relaxed from there reaches no clearly lower form."]}}